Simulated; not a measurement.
{"fragment": "CH2C(O)CHC(CH)O", "formula": "C5H4O2", "face": "Ru(10-11)", "about": "Part of a network of reactions for the thermal atomic layer deposition of Ru on itself. The slab was cut from the crystal at rev-vdW-DF2's lattice (a = 2.711, c = 4.276 Å), and is 6.5 Å thick, with its lowest 50% of atoms held. In rev-vdW-DF2 its surface energy is 10% above that of the lowest face that was tried, (0001). In rev-vdW-DF2's tests of this slab with Cl, CO and an adatom, a finer k-mesh than the energies' moved an energy of adsorption by up to 0.02 eV (1.0%), a wider cell (where the site was the same) by 0.008 eV (0.4%), and more held layers by 0.09 eV (4.8%), where the percentages are of those energies' mean size.", "method": "Plane-wave PAW DFT. rev-vdW-DF2 made the structures and vibrations, from starts that learned potentials proposed, and r²SCAN+rVV10, optB88-vdW and RPBE are single points on those structures. optB88-vdW is close kin to rev-vdW-DF2, so their agreement shows little, and RPBE has no dispersion, so it binds large fragments too weakly. A star marks what is adsorbed. Each fragment is alone in its cell on a clean face, where a film that grows is crowded and rough. Energies are electronic, with no zero-point energy unless they say so. The slab is Ru56, with its lowest 28 atoms held, in a cell of 0.93 nm² by 22.5 Å, with a dipole correction. Its k-mesh is 2×2 shifted for structures and 3×3 for energies, which are extrapolated from a Gaussian smearing of 0.2 eV. Each energy had a search for lower electronic states. rev-vdW-DF2's also tested for a magnet, and the other methods have spin only where it found one. Free molecules and solids were relaxed in rev-vdW-DF2 too, in cells and meshes of their own, and each method has one cutoff for them and the slab. Atoms count as bonded within 1.22 times the sum of their covalent radii plus 0.1 Å, and hollows of different stacking aren't told apart. Wavenumbers are with the slab held still, so by the reduced mass the stretch of a bond to one of its atoms is too low, by up to about half where that atom is much the lighter.", "search": "The learned potential PET-MAD relaxed 112 starts, which were made by docking it at random sites. It then tried 96 changes to the lowest. Another learned potential relaxed 144 more starts. DFT relaxed 5 of the proposed structures.", "known_errors": ["Against 9 binding energies of H, O and small molecules on Ru, Rh and Ir, derived from measurements, the mean absolute error was 0.33 eV (29% of the mean size) in rev-vdW-DF2, 0.49 (43%) in r²SCAN+rVV10, 0.33 (29%) in optB88-vdW and 0.29 (25%) in RPBE. In rev-vdW-DF2, all of them were too strong. RPBE's error is mostly that of NH₃ and two alkanes, which it binds too weakly or not at all. In rev-vdW-DF2, 7 differences between them of over 0.2 eV (0.61 on average) were 25% off, and 100% had the right sign. So rev-vdW-DF2 missed our pass mark (0.2 eV and 25%, with differences under 50% off and 85% right in sign). Trends between faces are barely tested. No measured case had a halogen, a precursor or a large ligand, or was on Mo or a compound.", "A random 75 early fragments were searched again, about three times as hard and from another seed. In rev-vdW-DF2 that found a state over 0.1 eV lower (3% of a mean formation energy) in 6 of them, by at most 0.8 eV. The larger ones among them had had about 50 to 65 starts on PET-MAD, where later ones have 112."], "first_starts_that_became_something_else_on_PET-MAD": {"CH2C(O)CHC(C)O* + H*": 2, "cyclo[C(O)CH2CHC(O)CH]*": 2, "CH2C(O)CHCHCO*": 1, "cyclo[C(O)CH(C(CH2)(O))CH]*": 1, "others": 5}, "formation_energy_eV": {"reaction": "5 CH4(g) + 2 H2O(g) → CH2C(O)CHC(CH)O* + 10 H2(g)", "rev-vdW-DF2": 4.04, "r²SCAN+rVV10": 4.46, "optB88-vdW": 4.11, "RPBE": 6.87, "range": "2.83 eV, 58% of their mean size (0.42 eV without RPBE)", "signs": "agree"}, "in_rev-vdW-DF2": {"bonded": "C to 2 Ru (×2); O to 1 Ru; C to 1 Ru (×3); O to 2 Ru", "bonds_to_the_slab_Å": {"C1–Ru(s)": [2.05, 2.09], "C3–Ru(s)": [2.24, 2.54], "O4–Ru(s)": [2.1], "C5–Ru(s)": [2.17], "C7–Ru(s)": [2.46], "C8–Ru(s)": [2.2], "O11–Ru(s)": [2.13, 2.13]}, "own_bonds_Å": {"C1–C3": 1.48, "C3–O4": 1.37, "C3–C5": 1.45, "C5–C7": 1.45, "C7–C8": 1.44, "C7–O11": 1.36}, "bader_charge_e": -1.44, "bader_charges_e": {"C1": -0.33, "C3": 0.46, "O4": -0.98, "C5": -0.12, "C7": 0.49, "C8": -0.14, "O11": -1.02}, "work_function_eV": {"clean": 5.2, "with_it": 4.66}, "d_band_centre_of_the_bonded_atoms_when_clean_eV": -1.38, "largest_move_of_a_slab_atom_Å": 0.16, "wavenumbers_cm-1": "124 168 208 273 316 350 373 392 419 436 465 537 545 582 598 659 694 789 842 870 896 972 1034 1073 1196 1232 1247 1367 1415 2902 3002 3019 3088", "poses_and_their_eV_above_it_on_the_structures_mesh": [["C to 2 Ru (×2); O to 1 Ru; C to 1 Ru (×3); O to 2 Ru", 0.0], ["C to 2 Ru (×2); O to 1 Ru (×2); C to 1 Ru (×2)", 0.12], ["C to 2 Ru; C to 1 Ru (×4); O to 2 Ru; O to 1 Ru", 0.15], ["C to 2 Ru (×2); O to 1 Ru (×2); C to 1 Ru (×2)", 0.18]], "structure_Å": "C1 0.00 0.00 1.46; H2 -0.57 0.08 2.40; C3 1.43 -0.35 1.59; O4 2.39 0.63 1.64; C5 1.91 -1.69 1.87; H6 2.90 -1.77 2.34; C7 1.14 -2.92 1.77; C8 1.76 -4.20 1.98; H9 2.74 -4.19 2.47; H10 1.10 -4.99 2.32; O11 -0.21 -2.88 1.60; Ru(s) -0.75 1.33 0.08; Ru(s) -0.80 -1.43 0.16; Ru(s) 1.90 1.28 -0.29; Ru(s) 1.88 -1.47 -0.29; Ru(s) 1.87 -4.20 -0.22; Ru(s) -0.81 -4.21 0.05"}, "run_times": ["a search for a fragment's poses with the learned potential PET-MAD (67 atoms): 407 s on 16 vCPUs (AMD EPYC).", "relaxations with a learned potential, and not DFT (67 atoms): 23 s on one shared H100.", "rev-vdW-DF2 relaxation of a slab, 6 runs (56 to 67 atoms): 27 to 107 s each on 16 vCPUs (AMD EPYC, Intel Xeon).", "rev-vdW-DF2 single point on a slab, with a search for lower electronic states, 3 runs (56 to 67 atoms): 19 to 218 s each on 16 vCPUs (AMD EPYC).", "r²SCAN+rVV10 single point on a slab, with a search for lower electronic states, 2 runs (56 to 67 atoms): 134 to 153 s each on 16 vCPUs (AMD EPYC).", "optB88-vdW single point on a slab, with a search for lower electronic states, 2 runs (56 to 67 atoms): 45 to 66 s each on 16 vCPUs (AMD EPYC, Intel Xeon).", "RPBE single point on a slab, with a search for lower electronic states, 2 runs (56 to 67 atoms): 51 to 65 s each on 16 vCPUs (Intel Xeon).", "rev-vdW-DF2 force constants of an adsorbate by finite differences in the DFT code, 2 runs (67 atoms): 336 to 386 s each on 16 vCPUs (AMD EPYC)."]}